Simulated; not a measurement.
{"formula": "Sr5Ga2Sn", "space_group": "I4/mcm", "property": "electric field gradients and quadrupole couplings", "method": {"name": "r²SCAN", "program": "dft", "known_error": "In our tests on 74 crystals, none a known magnet or with a U, 83 quadrupole couplings lay typically 10% from the measured ones, but small ones can be far off, and in four salts with nearly degenerate d orbitals Fe's Mössbauer splittings were mostly 1.6 to 3 times too large."}, "notes": ["The gradients are for atoms at rest. Vzz is the tensor's principal value of largest size. A coupling is the size of eQVzz/h, for the isotope's tabulated quadrupole moment Q (Stone, IAEA, INDC(NDS)-0833, 2021). A site's number counts its element's sites in the structure's order.", "Spin–orbit coupling is left out, which can move the gradients at and beside Sn. In our tests it moved some heavy elements' by next to nothing, and Bi's in Bi₂Se₃ by over half.", "The gradients are those of the magnetic state, whose order, uneven filling of the orbitals or slight distortion can give a site a gradient or an asymmetry that the structure's symmetry forbids. Where it makes a site's atoms differ, the largest is given. An NQR line leaves out the hyperfine field of that order, which would split it."], "caution": "Some of these results are doubtful; see the notes after them.", "values": {"sites": {"Sr1": {"Vzz_1e21_V_per_m2": 4.0, "asymmetry": 0.0, "isotope": "87Sr", "quadrupole_coupling_size_MHz": 29.5, "highest_NQR_line_MHz": 4.92}, "Sr2": {"Vzz_1e21_V_per_m2": 2.78, "asymmetry": 0.89, "isotope": "87Sr", "quadrupole_coupling_size_MHz": 20.5, "highest_NQR_line_MHz": 3.19}, "Ga": {"Vzz_1e21_V_per_m2": -6.17, "asymmetry": 0.06, "Vzz_axis": "at right angles to c (towards a neighbouring Ga)", "isotope": "69Ga", "quadrupole_coupling_size_MHz": 25.5, "highest_NQR_line_MHz": 12.8}, "Sn": {"Vzz_1e21_V_per_m2": 0.33, "asymmetry": 0.0}}}, "structure": {"cell": {"a": 8.441, "c": 16.102}, "sites": [["Sr", "4c", 0, 0, 0], ["Sr", "16l", 0.1796, 0.6796, 0.1405], ["Ga", "8h", 0.3958, 0.8958, 0], ["Sn", "4a", 0, 0, 0.25]], "relaxed_in": "r²SCAN", "starting_structure": "a calculated one from the Alexandria database"}, "ground_state": {"method": "r²SCAN", "program": "dft", "energy_above_hull_meV_per_atom": 8, "magnetic_order": "ferromagnetic", "kind_of_order_is_decided_in_this_method": false}, "notes_on_the_results": {"notes": ["Among the atoms of Ga, Vzz lies along 2 different directions.", "By Löwdin's projections, Ga's p orbital along the axis of Vzz holds 0.85 electrons, and the two across it 0.83 each on average. These counts move charge from anions to cations, so they compare only between sites with like neighbours, and to about 0.03 electron. In our tests an imbalance of under 0.2 electron followed the gradient poorly.", "At Sr1, Sr2 and Sn, a coarser mesh of k-points may change the gradient by up to a quarter, or by 0.04 × 10²¹ V/m² where it is small.", "Where the asymmetry is near 1, Vzz's sign and axis say little.", "The remaining notes are on the crystal's structure and ground state.", "The magnetic order is undecided, since the lowest states are too close to rank with confidence. DFT often gives a metal weak moments that the real one lacks, so this one's may not be real."]}, "run_times": {"this_property": ["r²SCAN single point with electric field gradients, 2 runs (16 atoms, spin-polarised): 55 s (147 k-points) and 2.4 min (392 k-points) on 16 vCPUs (Intel Xeon).", "r²SCAN single point (16 atoms, 147 k-points, spin-polarised): 66 s on 16 vCPUs (Intel Xeon).", "Together these used 70 vCPU-minutes."]}}